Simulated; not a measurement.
{"material": "amorphous SiO₂/largely crystalline HfO₂ with an oxide layer of 50% Dy and 50% Gd, at 3.6×10¹⁴ cations/cm²", "family": "thinner and thicker dipole layers between amorphous silica and largely crystalline hafnia", "design": {"dopant": "Dy", "codopant": "Gd", "share": 50, "cations": 4}, "added_cations_1e14_per_cm2": {"Dy": 1.81, "Gd": 1.81}, "method": "Learned potentials made this structure. NEP89 quenched the two films, and PET-MAD relaxed them, and then, with every mass set to 25 u, melted the middle of the stack at 5000 K, held it at 3200 K for 4.5 ps, cooled it to 1400 K in 9 ps and then to 100 K, and relaxed it. r²SCAN in VASP at 420 eV (PAW, Γ point, dipole correction) then relaxed it for up to 12 steps, towards 0.12 eV/Å. Atoms tagged 0 stayed where the potentials put them, and those tagged 2 moved as one body. A threshold shift is the vacuum step of a blank, which is the same stack with a layer of HfO₂, less this stack's. The learned potential is poor for open 4f shells, so it melted Y in place of Dy, and only the DFT relaxation tells the two apart. There Dy is trivalent, with its 4f electrons held in the core, so their levels are left out of the gap. The learned potential is poor for open 4f shells, so it melted Y in place of Gd, and only the DFT relaxation tells the two apart. There Gd is trivalent, with its 4f electrons held in the core, so their levels are left out of the gap. Our DFT code has no PAW file of Eu, Gd or Yb with 4f in the core, so VASP calculated these cells. The undoped ones are our DFT code's. The blank's layer has as many cations as this one. What HSE06 adds to the blank is taken from a blank with eight. No cell was tested for whether bonds still join the silica to the hafnia.", "check_against_measurements": "At this dose the method failed its check. With La, Al and Y, mean shifts from the blank were 0.165 V off, where predicting no shift gives 0.166, though the three came out in the measured order. From the stack with no layer, which wasn't the check's zero, they were 0.05 V off. The measured values were interpolated or scaled from other doses, and the other elements and quantities are unchecked at this one. Measured with Dy alone, in other stacks: about −0.25 V from a 1 nm cap, of which an unknown share reached the interface (Van Elshocht et al., Journal of Vacuum Science and Technology B 27, 209, 2009). Measured with Gd alone, in other stacks: about −0.35 V from a cap of unknown dose, though +0.11 V without the gate's silicon overlayer (Caraveo-Frescas et al., Applied Physics Letters, 2012).", "limits": "There is no silicon channel, gate metal or fixed charge, and the layer was put at the interface by hand. The potentials have no explicit long-range electrostatics. PET-MAD's energies favour large dipoles more than r²SCAN's do, so it probably exaggerates differences between layers. The slab's free faces can set its gap. The melt's height is fixed by an assumed volume for each oxide, which the added thickness mostly repeats.", "note": "This is one small glass. Its step scatters from glass to glass by 0.6 to 1.2 V, depending on the layer, so only the mean of many is a prediction. A state's shares are of its weight inside VASP's PAW spheres, and another division would give other shares.", "caution": "Some of these results are doubtful; see the notes after them.", "zero_of_the_shifts": "The blank only adds HfO₂ to HfO₂, which should shift nothing, yet its vacuum step lies 0.21 ± 0.05 V from that of the stack with no layer, for an unknown cause. So the zero of these shifts is unsure by about that much, and those from the blank were mostly more negative than the measured ones.", "threshold_shift_of_all_cells_V": {"mean": -0.305, "standard_error": 0.072, "cells": 127, "mean_from_the_stack_with_no_layer": -0.09}, "r2SCAN": {"vacuum_step_hafnia_less_silica_eV": -1.375, "slab_gap_eV": 4.231, "highest_filled_state_shares": {"O": 0.89, "Si": 0.01, "Hf": 0.03, "Dy": 0.07, "Gd": 0.01}, "lowest_empty_state_shares": {"O": 0.16, "Si": 0.0, "Hf": 0.84, "Dy": 0.0, "Gd": 0.0}, "threshold_shift_V": 0.293, "largest_force_left_eV_per_angstrom": 0.073, "dopants": {"Dy": {"effective_coordination_number": 5.32, "oxygen_bond_angstrom": 2.24, "share_of_its_oxygens_on_Si": 0.67, "share_of_its_oxygens_on_Hf": 0.58}, "Gd": {"effective_coordination_number": 5.06, "oxygen_bond_angstrom": 2.274, "share_of_its_oxygens_on_Si": 0.7, "share_of_its_oxygens_on_Hf": 0.5}}, "Si_O_Si_bridges": 39, "oxygens_on_one_Si": 18, "O_O_bonds": 0}, "structure_from_the_learned_potentials": {"cell_angstrom": [10.5, 10.5, 28.0], "elements": "O O Si Si Si Si O Si O O O Si O O O O O O O O Si Si Si Si O O O O O O O Si O O O O O O Si O Si O O O Si Si Si Si O O Si Si Si O O O Si O O O O O O Si Si Si O O O O O O Hf O O O Hf O Hf O O Hf Hf O Hf O O O O Hf O Hf Hf O O O O O O O O O O O O O O O O Hf O O Hf Hf O Hf O O O O Hf Hf Hf O Hf Hf Hf Hf O O O O O O Hf O O O O Hf Hf O O Hf O O O Dy O Gd O Dy Gd O", "tags": "0100001111100111010100100100001000100110110110111110111110110001001100001121112222212221222111221122212121111112122221121212122112112221121121211111111111", "positions_angstrom": [[1.488, 1.186, 7.057], [3.721, 1.391, 10.16], [5.208, 3.607, 6.401], [2.001, 6.512, 8.622], [0.108, 1.765, 7.752], [2.524, 10.424, 6.831], [0.258, 0.594, 11.817], [9.107, 4.788, 16.342], [1.752, 2.618, 11.305], [2.813, 0.611, 12.649], [6.443, 8.283, 18.449], [10.142, 4.735, 8.051], [2.964, 9.984, 8.35], [8.222, 6.934, 9.718], [4.523, 9.496, 10.286], [0.051, 5.412, 16.834], [0.076, 7.246, 5.258], [9.474, 8.977, 10.662], [6.92, 10.474, 6.27], [4.423, 2.397, 15.03], [5.449, 0.636, 6.604], [6.545, 5.991, 6.543], [4.575, 9.076, 14.378], [3.738, 6.014, 6.266], [5.057, 3.62, 8.018], [6.823, 4.418, 10.172], [7.717, 6.801, 5.787], [5.443, 2.107, 5.924], [2.614, 6.814, 5.434], [1.752, 9.341, 5.899], [2.485, 6.909, 10.121], [5.653, 4.68, 9.081], [9.348, 0.839, 7.242], [1.266, 7.563, 7.626], [6.905, 8.846, 10.87], [9.539, 5.99, 7.231], [3.376, 6.123, 7.851], [4.891, 7.189, 11.376], [8.166, 5.371, 10.299], [9.103, 8.836, 6.372], [5.39, 8.715, 11.369], [0.206, 1.703, 9.364], [10.342, 3.314, 7.271], [2.098, 3.855, 14.057], [1.883, 5.174, 13.176], [9.23, 7.217, 6.187], [3.148, 1.836, 11.632], [5.253, 2.862, 13.644], [4.379, 5.06, 9.99], [9.198, 4.555, 9.345], [0.263, 2.039, 10.968], [4.172, 0.146, 9.229], [3.717, 6.165, 10.942], [3.205, 5.502, 12.296], [8.383, 5.5, 11.902], [9.009, 1.838, 14.881], [9.753, 9.827, 12.034], [7.96, 9.428, 8.467], [8.442, 10.119, 12.849], [9.494, 2.782, 11.523], [6.523, 4.466, 5.975], [3.907, 4.44, 5.838], [3.986, 0.092, 6.084], [8.112, 8.548, 9.847], [1.427, 7.761, 6.009], [8.323, 10.082, 7.04], [0.568, 5.152, 12.294], [2.921, 9.081, 14.559], [5.176, 6.732, 6.076], [1.083, 5.178, 8.662], [6.45, 5.825, 8.193], [5.37, 0.556, 8.223], [7.586, 6.663, 18.634], [4.812, 7.528, 14.886], [7.531, 4.34, 20.92], [9.45, 7.982, 18.24], [1.496, 10.371, 13.924], [9.303, 5.412, 19.164], [7.532, 8.121, 22.299], [0.536, 6.874, 20.718], [4.031, 4.346, 20.93], [5.782, 5.456, 21.203], [4.029, 8.124, 22.305], [4.008, 2.912, 17.499], [5.782, 0.212, 21.212], [0.531, 4.345, 20.929], [9.281, 1.575, 22.692], [5.931, 5.521, 19.064], [2.28, 1.58, 22.699], [4.031, 2.876, 22.323], [5.782, 1.577, 22.689], [0.941, 7.408, 18.68], [7.512, 10.161, 18.068], [3.691, 10.078, 17.38], [2.282, 9.272, 22.736], [2.281, 4.024, 22.742], [9.329, 0.524, 18.062], [1.208, 7.822, 16.685], [9.278, 4.02, 22.741], [0.534, 9.599, 20.919], [4.024, 1.626, 20.736], [6.523, 1.868, 13.443], [2.28, 6.829, 22.683], [10.421, 10.014, 15.472], [7.53, 1.622, 20.734], [8.003, 5.932, 16.806], [8.739, 4.681, 14.78], [5.64, 0.128, 18.958], [1.52, 1.413, 15.236], [4.868, 1.106, 16.947], [5.603, 5.045, 16.348], [4.019, 6.875, 20.719], [4.41, 5.003, 17.756], [0.533, 8.122, 22.304], [5.783, 9.268, 22.731], [2.281, 0.218, 21.217], [7.531, 9.595, 20.913], [1.854, 5.501, 18.968], [7.871, 9.248, 16.326], [4.03, 9.599, 20.92], [2.822, 7.066, 15.741], [0.531, 2.875, 22.324], [2.606, 3.116, 15.786], [9.282, 6.825, 22.671], [10.155, 1.481, 16.436], [9.281, 5.456, 21.203], [2.281, 5.462, 21.208], [4.253, 8.79, 18.713], [2.268, 8.678, 19.243], [5.784, 4.022, 22.742], [6.826, 1.096, 16.846], [1.16, 2.76, 17.325], [5.78, 6.828, 22.67], [0.533, 1.627, 20.737], [7.531, 2.873, 22.32], [3.893, 7.109, 17.594], [9.188, 3.388, 17.196], [9.28, 9.265, 22.729], [8.829, 7.362, 14.615], [9.638, 8.31, 16.131], [9.283, 0.212, 21.212], [1.661, 6.486, 14.176], [7.53, 6.868, 20.716], [0.321, 4.207, 18.45], [2.877, 5.112, 16.293], [5.244, 9.261, 12.896], [4.255, 2.765, 12.359], [9.947, 6.802, 12.854], [5.246, 10.256, 15.238], [8.264, 3.309, 13.145], [0.323, 8.918, 12.913], [7.437, 0.267, 14.616], [6.681, 6.019, 14.861], [6.035, 4.301, 13.67]]}, "structure_after_r2SCAN": {"cell_angstrom": [10.5, 10.5, 28.0], "elements": "O O Si Si Si Si O Si O O O Si O O O O O O O O Si Si Si Si O O O O O O O Si O O O O O O Si O Si O O O Si Si Si Si O O Si Si Si O O O Si O O O O O O Si Si Si O O O O O O Hf O O O Hf O Hf O O Hf Hf O Hf O O O O Hf O Hf Hf O O O O O O O O O O O O O O O O Hf O O Hf Hf O Hf O O O O Hf Hf Hf O Hf Hf Hf Hf O O O O O O Hf O O O O Hf Hf O O Hf O O O Dy O Gd O Dy Gd O", "tags": "0100001111100111010100100100001000100110110110111110111110110001001100001121112222212221222111221122212121111112122221121212122112112221121121211111111111", "positions_angstrom": [[1.488, 1.186, 7.057], [3.761, 1.404, 10.138], [5.208, 3.607, 6.401], [2.001, 6.512, 8.622], [0.108, 1.765, 7.752], [2.524, 10.424, 6.831], [0.369, 0.617, 11.797], [9.248, 5.073, 16.084], [1.793, 2.687, 11.21], [2.879, 0.759, 12.638], [6.407, 8.541, 18.193], [10.142, 4.735, 8.051], [2.964, 9.984, 8.35], [8.274, 6.947, 9.638], [4.557, 9.465, 10.223], [0.158, 5.702, 16.666], [0.076, 7.246, 5.258], [9.532, 8.985, 10.623], [6.92, 10.474, 6.27], [4.445, 2.568, 14.872], [5.449, 0.636, 6.604], [6.545, 5.991, 6.543], [4.572, 9.261, 14.251], [3.738, 6.014, 6.266], [5.057, 3.62, 8.018], [6.83, 4.432, 10.168], [7.717, 6.801, 5.787], [5.443, 2.107, 5.924], [2.614, 6.814, 5.434], [1.752, 9.341, 5.899], [2.521, 6.939, 10.106], [5.653, 4.68, 9.081], [9.348, 0.839, 7.242], [1.266, 7.563, 7.626], [6.963, 8.814, 10.857], [9.539, 5.99, 7.231], [3.376, 6.123, 7.851], [4.943, 7.211, 11.379], [8.169, 5.404, 10.246], [9.103, 8.836, 6.372], [5.439, 8.738, 11.316], [0.228, 1.655, 9.348], [10.342, 3.314, 7.271], [1.987, 3.909, 13.92], [1.851, 5.222, 13.016], [9.23, 7.217, 6.187], [3.193, 1.936, 11.57], [5.294, 2.996, 13.497], [4.388, 5.08, 9.985], [9.181, 4.544, 9.323], [0.324, 2.061, 10.921], [4.172, 0.146, 9.229], [3.753, 6.203, 10.93], [3.265, 5.567, 12.308], [8.375, 5.583, 11.841], [9.02, 2.039, 14.752], [9.802, 9.87, 11.975], [7.96, 9.428, 8.467], [8.473, 10.314, 12.677], [9.543, 2.795, 11.443], [6.523, 4.466, 5.975], [3.907, 4.44, 5.838], [3.986, 0.092, 6.084], [8.163, 8.55, 9.822], [1.427, 7.761, 6.009], [8.323, 10.082, 7.04], [0.624, 5.241, 12.02], [2.918, 9.235, 14.401], [5.176, 6.732, 6.076], [1.083, 5.178, 8.662], [6.45, 5.825, 8.193], [5.37, 0.556, 8.223], [7.584, 6.929, 18.305], [4.784, 7.693, 14.707], [7.56, 4.678, 20.578], [9.466, 8.204, 17.958], [1.478, 10.536, 13.817], [9.316, 5.687, 18.858], [7.56, 8.459, 21.956], [0.565, 7.212, 20.375], [4.06, 4.683, 20.587], [5.811, 5.794, 20.861], [4.058, 8.462, 21.962], [4.066, 3.161, 17.307], [5.81, 0.55, 20.869], [0.56, 4.682, 20.587], [9.31, 1.913, 22.349], [5.947, 5.824, 18.768], [2.309, 1.918, 22.356], [4.06, 3.214, 21.98], [5.81, 1.915, 22.347], [0.956, 7.622, 18.33], [7.524, 10.417, 17.885], [3.682, 10.37, 17.196], [2.31, 9.61, 22.393], [2.31, 4.362, 22.4], [9.345, 0.781, 17.942], [1.191, 8.081, 16.351], [9.306, 4.358, 22.398], [0.563, 9.936, 20.577], [4.052, 1.964, 20.394], [6.537, 1.979, 13.291], [2.309, 7.167, 22.34], [10.35, 10.276, 15.296], [7.559, 1.96, 20.392], [8.067, 6.147, 16.512], [9.067, 4.997, 14.484], [5.666, 0.427, 18.701], [1.539, 1.555, 15.139], [4.924, 1.343, 16.777], [5.634, 5.343, 16.138], [4.048, 7.212, 20.376], [4.414, 5.235, 17.513], [0.562, 8.46, 21.961], [5.812, 9.606, 22.388], [2.31, 0.556, 20.874], [7.56, 9.933, 20.57], [1.91, 5.747, 18.69], [7.881, 9.466, 16.182], [4.058, 9.937, 20.577], [2.793, 7.227, 15.476], [0.56, 3.213, 21.981], [2.63, 3.274, 15.639], [9.311, 7.163, 22.329], [10.19, 1.701, 16.286], [9.31, 5.794, 20.861], [2.31, 5.8, 20.865], [4.225, 9.006, 18.447], [2.252, 8.901, 18.935], [5.813, 4.36, 22.399], [6.881, 1.329, 16.631], [1.205, 2.987, 17.173], [5.808, 7.166, 22.327], [0.562, 1.965, 20.394], [7.56, 3.211, 21.977], [3.817, 7.343, 17.32], [9.291, 3.664, 16.929], [9.309, 9.603, 22.386], [8.702, 7.65, 14.394], [9.614, 8.542, 15.88], [9.312, 0.55, 20.87], [1.563, 6.543, 14.005], [7.558, 7.206, 20.373], [0.356, 4.44, 18.258], [2.924, 5.277, 16.03], [5.286, 9.398, 12.788], [4.288, 2.924, 12.223], [9.956, 6.802, 12.82], [5.272, 10.418, 15.114], [8.324, 3.431, 13.042], [0.313, 8.967, 12.918], [7.478, 0.415, 14.457], [6.671, 6.273, 14.561], [6.096, 4.417, 13.538]]}, "notes_on_the_results": {"known_limit": "Where our DFT code holds a lanthanide's 4f shell in the core, it uses pslibrary's PAW files with an added f projector. That projector was set by agreement with VASP, so a repeat in VASP isn't wholly independent. "}, "run_times": ["melt and quench of 2 cells with the learned potential PET-MAD, 64 runs (154 atoms): 1,922 to 4,210 s each on 4 vCPUs (AMD EPYC, Intel Xeon).", "r²SCAN relaxation in VASP, 128 runs (154 atoms): 624 to 10,352 s each on 16 vCPUs (AMD EPYC, Intel Xeon).", "HSE06 single point in VASP, 4 runs (154 atoms): 999 to 1,909 s each on 16 vCPUs (AMD EPYC, Intel Xeon)."]}